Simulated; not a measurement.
{"formula": "C2H10F10N2Np2", "space_group": "C2/c", "property": "infrared spectrum", "method": {"name": "r²SCAN+rVV10, from the harmonic vibrations at Γ and the Born charges, with those charges from Berry phases, and with the electronic permittivity in HSE06", "program": "dft", "known_error": "In our tests of r²SCAN on 200 measured infrared and Raman lines of 41 crystals, half of the frequencies were within 1.6% and nine in ten within 7%, soft ones worst, but no intensity was compared with a measurement; none of those tests was on a magnet."}, "notes": ["In our tests HSE06's electronic permittivity was 5% below the measured one in MnO, and 7 to 25% below PBEsol+U's in four oxides.", "By symmetry, the optical modes are 39Ag + 39Bg, seen in Raman spectra alone; and 38Au + 37Bu, seen in infrared spectra alone.", "Only a few kinds of bond are examined in naming a mode's motion, so it may also stretch others.", "The lines are at their harmonic, transverse frequencies. Stability away from Γ wasn't calculated. Intensities are areas, averaged over directions and for a mole of the formula as it's written. A relative one has the largest as 100, and is null where symmetry forbids the line. Brackets give the direction of the field that is absorbed. Only the main shares of the kinetic energy are given.", "Harmonic stretches of bonds to H lie several per cent above the real ones.", "The values leave out spin–orbit coupling.", "The remaining notes are on the crystal's structure and ground state.", "A partly filled 5f shell has several states in r²SCAN, and a calculation can end in one that is up to 0.1 eV per atom above the lowest, with another gap and another ranking of the magnetic orders.", "The ground state's moments on neptunium are the spins alone, without the orbital moments that spin–orbit coupling brings. The real moments on neptunium, and their order, may be quite different, or they may vanish.", "r²SCAN puts the filled 5f levels of neptunium too high and the empty ones too low, so the real gap may be much wider than r²SCAN's, as it was by 1.5 to 2 eV in our tests of three dioxides.", "With spin–orbit coupling a gap in r²SCAN+rVV10 is usually too narrow, so it needn't be nearer the real one than the gap without.", "r²SCAN+rVV10 can choose the wrong magnetic order, or give one to a crystal that really has none."], "caution": "Some of these results are doubtful; see the notes after them.", "values": {"infrared_active_lines": 75, "strongest_line_cm-1": 3261, "its_intensity_km_per_mol": 2124, "total_intensity_km_per_mol": 12656, "highest_polar_longitudinal_frequency_cm-1": 3312, "lines": [{"frequency_cm-1": 65, "symmetry": "Bg", "relative_intensity": null, "raman_active": true, "kinetic_energy": "Np 73%, F 20%"}, {"frequency_cm-1": 66, "symmetry": "Ag", "relative_intensity": null, "raman_active": true, "kinetic_energy": "Np 83%"}, {"frequency_cm-1": 73, "symmetry": "Au (∥ b)", "relative_intensity": 0, "raman_active": false, "kinetic_energy": "Np 75%"}, {"frequency_cm-1": 84, "symmetry": "Bu (⊥ b)", "relative_intensity": 0, "raman_active": false, "kinetic_energy": "N 33%, C 32%", "motion": "shifts C₂H₁₀N₂ groups"}, {"frequency_cm-1": 93, "symmetry": "Ag", "relative_intensity": null, "raman_active": true, "kinetic_energy": "Np 76%, F 20%"}, {"frequency_cm-1": 97, "symmetry": "Au (∥ b)", "relative_intensity": 0, "raman_active": false, "kinetic_energy": "F 24%, N 23%, Np 23%"}, {"frequency_cm-1": 103, "symmetry": "Bu (⊥ b)", "relative_intensity": 1, "raman_active": false, "kinetic_energy": "N 28%, C 26%, Np 20%", "motion": "shifts C₂H₁₀N₂ groups"}, {"frequency_cm-1": 105, "symmetry": "Bg", "relative_intensity": null, "raman_active": true, "kinetic_energy": "F 90%"}, {"frequency_cm-1": 111, "symmetry": "Ag", "relative_intensity": null, "raman_active": true, "kinetic_energy": "Np 50%, F 37%"}, {"frequency_cm-1": 116, "symmetry": "Au (∥ b)", "relative_intensity": 3, "raman_active": false, "kinetic_energy": "F 48%, Np 28%"}, {"frequency_cm-1": 121, "symmetry": "Bg", "relative_intensity": null, "raman_active": true, "kinetic_energy": "N 35%, F 28%, Np 17%"}, {"frequency_cm-1": 123, "symmetry": "Ag", "relative_intensity": null, "raman_active": true, "kinetic_energy": "F 84%"}, {"frequency_cm-1": 129, "symmetry": "Au (∥ b)", "relative_intensity": 0, "raman_active": false, "kinetic_energy": "F 61%, Np 21%"}, {"frequency_cm-1": 132, "symmetry": "Bg", "relative_intensity": null, "raman_active": true, "kinetic_energy": "Np 48%, F 44%"}, {"frequency_cm-1": 134, "symmetry": "Ag", "relative_intensity": null, "raman_active": true, "kinetic_energy": "F 48%, Np 34%"}, {"frequency_cm-1": 137, "symmetry": "Bu (⊥ b)", "relative_intensity": 1, "raman_active": false, "kinetic_energy": "F 60%, Np 24%"}, {"frequency_cm-1": 149, "symmetry": "Bg", "relative_intensity": null, "raman_active": true, "kinetic_energy": "F 75%"}, {"frequency_cm-1": 149, "symmetry": "Bu (⊥ b)", "relative_intensity": 0, "raman_active": false, "kinetic_energy": "F 51%, Np 41%"}, {"frequency_cm-1": 153, "symmetry": "Ag", "relative_intensity": null, "raman_active": true, "kinetic_energy": "F 76%"}, {"frequency_cm-1": 158, "symmetry": "Bu (⊥ b)", "relative_intensity": 18, "raman_active": false, "kinetic_energy": "F 55%, C 26%"}, {"frequency_cm-1": 159, "symmetry": "Au (∥ b)", "relative_intensity": 24, "raman_active": false, "kinetic_energy": "F 76%"}, {"frequency_cm-1": 163, "symmetry": "Bg", "relative_intensity": null, "raman_active": true, "kinetic_energy": "Np 66%, F 33%"}, {"frequency_cm-1": 165, "symmetry": "Ag", "relative_intensity": null, "raman_active": true, "kinetic_energy": "F 57%, N 24%"}, {"frequency_cm-1": 165, "symmetry": "Au (∥ b)", "relative_intensity": 0, "raman_active": false, "kinetic_energy": "C 48%, F 20%", "motion": "shifts C₂H₁₀N₂ groups"}, {"frequency_cm-1": 169, "symmetry": "Bu (⊥ b)", "relative_intensity": 1, "raman_active": false, "kinetic_energy": "F 82%"}, {"frequency_cm-1": 175, "symmetry": "Au (∥ b)", "relative_intensity": 7, "raman_active": false, "kinetic_energy": "F 51%, C 20%"}, {"frequency_cm-1": 180, "symmetry": "Bu (⊥ b)", "relative_intensity": 5, "raman_active": false, "kinetic_energy": "F 50%, C 34%"}, {"frequency_cm-1": 185, "symmetry": "Ag", "relative_intensity": null, "raman_active": true, "kinetic_energy": "F 85%"}, {"frequency_cm-1": 186, "symmetry": "Bu (⊥ b)", "relative_intensity": 18, "raman_active": false, "kinetic_energy": "F 82%"}, {"frequency_cm-1": 187, "symmetry": "Au (∥ b)", "relative_intensity": 5, "raman_active": false, "kinetic_energy": "F 72%, Np 21%"}, {"frequency_cm-1": 191, "symmetry": "Au (∥ b)", "relative_intensity": 0, "raman_active": false, "kinetic_energy": "F 89%"}, {"frequency_cm-1": 191, "symmetry": "Bg", "relative_intensity": null, "raman_active": true, "kinetic_energy": "F 62%, N 18%"}, {"frequency_cm-1": 192, "symmetry": "Ag", "relative_intensity": null, "raman_active": true, "kinetic_energy": "F 77%"}, {"frequency_cm-1": 195, "symmetry": "Bu (⊥ b)", "relative_intensity": 6, "raman_active": false, "kinetic_energy": "F 66%"}, {"frequency_cm-1": 200, "symmetry": "Bg", "relative_intensity": null, "raman_active": true, "kinetic_energy": "F 89%"}, {"frequency_cm-1": 212, "symmetry": "Bu (⊥ b)", "relative_intensity": 4, "raman_active": false, "kinetic_energy": "F 84%", "motion": "stretches Np–F"}, {"frequency_cm-1": 215, "symmetry": "Ag", "relative_intensity": null, "raman_active": true, "kinetic_energy": "F 85%", "motion": "stretches Np–F"}, {"frequency_cm-1": 217, "symmetry": "Au (∥ b)", "relative_intensity": 12, "raman_active": false, "kinetic_energy": "F 48%, N 26%"}, {"frequency_cm-1": 221, "symmetry": "Bg", "relative_intensity": null, "raman_active": true, "kinetic_energy": "F 84%"}, {"frequency_cm-1": 222, "symmetry": "Au (∥ b)", "relative_intensity": 1, "raman_active": false, "kinetic_energy": "F 66%"}, {"frequency_cm-1": 228, "symmetry": "Ag", "relative_intensity": null, "raman_active": true, "kinetic_energy": "H 49%, C 42%", "motion": "turns C₂H₁₀N₂ groups"}, {"frequency_cm-1": 232, "symmetry": "Bu (⊥ b)", "relative_intensity": 10, "raman_active": false, "kinetic_energy": "F 67%, N 17%"}, {"frequency_cm-1": 236, "symmetry": "Bg", "relative_intensity": null, "raman_active": true, "kinetic_energy": "F 41%, N 29%"}, {"frequency_cm-1": 240, "symmetry": "Ag", "relative_intensity": null, "raman_active": true, "kinetic_energy": "N 44%, F 36%, H 15%", "motion": "turns C₂H₁₀N₂ groups"}, {"frequency_cm-1": 241, "symmetry": "Au (∥ b)", "relative_intensity": 2, "raman_active": false, "kinetic_energy": "F 82%", "motion": "stretches Np–F"}, {"frequency_cm-1": 255, "symmetry": "Bg", "relative_intensity": null, "raman_active": true, "kinetic_energy": "F 50%, H 22%, C 21%"}, {"frequency_cm-1": 259, "symmetry": "Bu (⊥ b)", "relative_intensity": 4, "raman_active": false, "kinetic_energy": "F 68%, N 20%"}, {"frequency_cm-1": 262, "symmetry": "Au (∥ b)", "relative_intensity": 3, "raman_active": false, "kinetic_energy": "F 53%, N 23%"}, {"frequency_cm-1": 263, "symmetry": "Bg", "relative_intensity": null, "raman_active": true, "kinetic_energy": "F 43%, H 27%"}, {"frequency_cm-1": 271, "symmetry": "Bg", "relative_intensity": null, "raman_active": true, "kinetic_energy": "F 89%", "motion": "stretches Np–F"}, {"frequency_cm-1": 272, "symmetry": "Ag", "relative_intensity": null, "raman_active": true, "kinetic_energy": "F 93%"}, {"frequency_cm-1": 282, "symmetry": "Bg", "relative_intensity": null, "raman_active": true, "kinetic_energy": "F 82%"}, {"frequency_cm-1": 283, "symmetry": "Ag", "relative_intensity": null, "raman_active": true, "kinetic_energy": "F 98%", "motion": "stretches Np–F"}, {"frequency_cm-1": 287, "symmetry": "Au (∥ b)", "relative_intensity": 1, "raman_active": false, "kinetic_energy": "F 96%", "motion": "stretches Np–F"}, {"frequency_cm-1": 291, "symmetry": "Bu (⊥ b)", "relative_intensity": 1, "raman_active": false, "kinetic_energy": "F 90%", "motion": "stretches Np–F"}, {"frequency_cm-1": 296, "symmetry": "Au (∥ b)", "relative_intensity": 1, "raman_active": false, "kinetic_energy": "F 89%", "motion": "stretches Np–F"}, {"frequency_cm-1": 299, "symmetry": "Ag", "relative_intensity": null, "raman_active": true, "kinetic_energy": "F 95%"}, {"frequency_cm-1": 301, "symmetry": "Bu (⊥ b)", "relative_intensity": 14, "raman_active": false, "kinetic_energy": "F 70%"}, {"frequency_cm-1": 301, "symmetry": "Bg", "relative_intensity": null, "raman_active": true, "kinetic_energy": "F 91%", "motion": "stretches Np–F"}, {"frequency_cm-1": 312, "symmetry": "Bg", "relative_intensity": null, "raman_active": true, "kinetic_energy": "F 95%", "motion": "stretches Np–F"}, {"frequency_cm-1": 312, "symmetry": "Bu (⊥ b)", "relative_intensity": 7, "raman_active": false, "kinetic_energy": "F 51%, N 20%, H 17%", "motion": "stretches Np–F"}, {"frequency_cm-1": 315, "symmetry": "Au (∥ b)", "relative_intensity": 4, "raman_active": false, "kinetic_energy": "F 93%", "motion": "stretches Np–F"}, {"frequency_cm-1": 318, "symmetry": "Au (∥ b)", "relative_intensity": 0, "raman_active": false, "kinetic_energy": "F 79%", "motion": "stretches Np–F"}, {"frequency_cm-1": 319, "symmetry": "Bu (⊥ b)", "relative_intensity": 0, "raman_active": false, "kinetic_energy": "F 86%", "motion": "stretches Np–F"}, {"frequency_cm-1": 322, "symmetry": "Ag", "relative_intensity": null, "raman_active": true, "kinetic_energy": "F 97%", "motion": "stretches Np–F"}, {"frequency_cm-1": 323, "symmetry": "Bu (⊥ b)", "relative_intensity": 10, "raman_active": false, "kinetic_energy": "F 86%", "motion": "stretches Np–F"}, {"frequency_cm-1": 331, "symmetry": "Ag", "relative_intensity": null, "raman_active": true, "kinetic_energy": "F 98%", "motion": "stretches Np–F"}, {"frequency_cm-1": 332, "symmetry": "Bg", "relative_intensity": null, "raman_active": true, "kinetic_energy": "F 99%", "motion": "stretches Np–F"}, {"frequency_cm-1": 334, "symmetry": "Au (∥ b)", "relative_intensity": 6, "raman_active": false, "kinetic_energy": "F 47%, H 19%, C 18%", "motion": "stretches Np–F"}, {"frequency_cm-1": 340, "symmetry": "Bu (⊥ b)", "relative_intensity": 22, "raman_active": false, "kinetic_energy": "F 89%", "motion": "stretches Np–F"}, {"frequency_cm-1": 341, "symmetry": "Au (∥ b)", "relative_intensity": 0, "raman_active": false, "kinetic_energy": "F 88%", "motion": "stretches Np–F"}, {"frequency_cm-1": 343, "symmetry": "Ag", "relative_intensity": null, "raman_active": true, "kinetic_energy": "F 97%", "motion": "stretches Np–F"}, {"frequency_cm-1": 351, "symmetry": "Bu (⊥ b)", "relative_intensity": 26, "raman_active": false, "kinetic_energy": "F 81%, Np 16%", "motion": "stretches Np–F"}, {"frequency_cm-1": 353, "symmetry": "Bg", "relative_intensity": null, "raman_active": true, "kinetic_energy": "F 89%", "motion": "stretches Np–F"}, {"frequency_cm-1": 369, "symmetry": "Ag", "relative_intensity": null, "raman_active": true, "kinetic_energy": "F 96%", "motion": "stretches Np–F"}, {"frequency_cm-1": 370, "symmetry": "Au (∥ b)", "relative_intensity": 3, "raman_active": false, "kinetic_energy": "F 84%", "motion": "stretches Np–F"}, {"frequency_cm-1": 372, "symmetry": "Bu (⊥ b)", "relative_intensity": 11, "raman_active": false, "kinetic_energy": "F 95%", "motion": "stretches Np–F"}, {"frequency_cm-1": 372, "symmetry": "Bg", "relative_intensity": null, "raman_active": true, "kinetic_energy": "F 92%", "motion": "stretches Np–F"}, {"frequency_cm-1": 378, "symmetry": "Ag", "relative_intensity": null, "raman_active": true, "kinetic_energy": "F 89%", "motion": "stretches Np–F"}, {"frequency_cm-1": 379, "symmetry": "Au (∥ b)", "relative_intensity": 3, "raman_active": false, "kinetic_energy": "F 92%", "motion": "stretches Np–F"}, {"frequency_cm-1": 385, "symmetry": "Bg", "relative_intensity": null, "raman_active": true, "kinetic_energy": "F 94%", "motion": "stretches Np–F"}, {"frequency_cm-1": 438, "symmetry": "Ag", "relative_intensity": null, "raman_active": true, "kinetic_energy": "F 61%, H 35%"}, {"frequency_cm-1": 439, "symmetry": "Bg", "relative_intensity": null, "raman_active": true, "kinetic_energy": "H 73%", "motion": "bends C₂H₁₀N₂ groups"}, {"frequency_cm-1": 458, "symmetry": "Ag", "relative_intensity": null, "raman_active": true, "kinetic_energy": "F 44%, H 37%"}, {"frequency_cm-1": 471, "symmetry": "Bu (⊥ b)", "relative_intensity": 1, "raman_active": false, "kinetic_energy": "H 80%, F 17%", "motion": "bends C₂H₁₀N₂ groups"}, {"frequency_cm-1": 479, "symmetry": "Au (∥ b)", "relative_intensity": 0, "raman_active": false, "kinetic_energy": "H 87%", "motion": "bends C₂H₁₀N₂ groups"}, {"frequency_cm-1": 494, "symmetry": "Bg", "relative_intensity": null, "raman_active": true, "kinetic_energy": "N 44%, H 41%", "motion": "bends C₂H₁₀N₂ groups"}, {"frequency_cm-1": 498, "symmetry": "Bu (⊥ b)", "relative_intensity": 0, "raman_active": false, "kinetic_energy": "F 87%", "motion": "stretches Np–F"}, {"frequency_cm-1": 502, "symmetry": "Ag", "relative_intensity": null, "raman_active": true, "kinetic_energy": "N 44%, H 40%", "motion": "bends C₂H₁₀N₂ groups"}, {"frequency_cm-1": 508, "symmetry": "Bg", "relative_intensity": null, "raman_active": true, "kinetic_energy": "F 97%", "motion": "stretches Np–F"}, {"frequency_cm-1": 509, "symmetry": "Au (∥ b)", "relative_intensity": 0, "raman_active": false, "kinetic_energy": "F 93%", "motion": "stretches Np–F"}, {"frequency_cm-1": 832, "symmetry": "Au (∥ b)", "relative_intensity": 0, "raman_active": false, "kinetic_energy": "H 94%", "motion": "bends C₂H₁₀N₂ groups"}, {"frequency_cm-1": 869, "symmetry": "Bu (⊥ b)", "relative_intensity": 3, "raman_active": false, "kinetic_energy": "H 94%", "motion": "bends C₂H₁₀N₂ groups"}, {"frequency_cm-1": 935, "symmetry": "Bg", "relative_intensity": null, "raman_active": true, "kinetic_energy": "C 45%, H 44%"}, {"frequency_cm-1": 945, "symmetry": "Ag", "relative_intensity": null, "raman_active": true, "kinetic_energy": "C 45%, H 44%"}, {"frequency_cm-1": 967, "symmetry": "Ag", "relative_intensity": null, "raman_active": true, "kinetic_energy": "H 87%", "motion": "bends C₂H₁₀N₂ groups"}, {"frequency_cm-1": 983, "symmetry": "Bg", "relative_intensity": null, "raman_active": true, "kinetic_energy": "H 90%", "motion": "bends C₂H₁₀N₂ groups"}, {"frequency_cm-1": 1042, "symmetry": "Bu (⊥ b)", "relative_intensity": 0, "raman_active": false, "kinetic_energy": "C 44%, N 40%, H 16%", "motion": "stretches C–N"}, {"frequency_cm-1": 1046, "symmetry": "Au (∥ b)", "relative_intensity": 0, "raman_active": false, "kinetic_energy": "C 46%, N 40%", "motion": "stretches C–N"}, {"frequency_cm-1": 1068, "symmetry": "Bu (⊥ b)", "relative_intensity": 2, "raman_active": false, "kinetic_energy": "H 93%", "motion": "bends C₂H₁₀N₂ groups"}, {"frequency_cm-1": 1069, "symmetry": "Au (∥ b)", "relative_intensity": 0, "raman_active": false, "kinetic_energy": "H 95%", "motion": "bends C₂H₁₀N₂ groups"}, {"frequency_cm-1": 1077, "symmetry": "Bg", "relative_intensity": null, "raman_active": true, "kinetic_energy": "C 50%, H 26%, N 24%", "motion": "stretches C–N"}, {"frequency_cm-1": 1079, "symmetry": "Ag", "relative_intensity": null, "raman_active": true, "kinetic_energy": "C 50%, H 26%, N 24%", "motion": "stretches C–N"}, {"frequency_cm-1": 1103, "symmetry": "Bu (⊥ b)", "relative_intensity": 2, "raman_active": false, "kinetic_energy": "H 86%", "motion": "bends C₂H₁₀N₂ groups"}, {"frequency_cm-1": 1112, "symmetry": "Au (∥ b)", "relative_intensity": 0, "raman_active": false, "kinetic_energy": "H 86%", "motion": "bends C₂H₁₀N₂ groups"}, {"frequency_cm-1": 1240, "symmetry": "Bg", "relative_intensity": null, "raman_active": true, "kinetic_energy": "H 56%, C 32%", "motion": "bends C₂H₁₀N₂ groups"}, {"frequency_cm-1": 1247, "symmetry": "Ag", "relative_intensity": null, "raman_active": true, "kinetic_energy": "H 55%, C 34%", "motion": "bends C₂H₁₀N₂ groups"}, {"frequency_cm-1": 1286, "symmetry": "Ag", "relative_intensity": null, "raman_active": true, "kinetic_energy": "H 62%, C 30%", "motion": "bends C₂H₁₀N₂ groups"}, {"frequency_cm-1": 1303, "symmetry": "Bg", "relative_intensity": null, "raman_active": true, "kinetic_energy": "H 61%, C 30%", "motion": "bends C₂H₁₀N₂ groups"}, {"frequency_cm-1": 1375, "symmetry": "Bg", "relative_intensity": null, "raman_active": true, "kinetic_energy": "H 94%", "motion": "bends C₂H₁₀N₂ groups"}, {"frequency_cm-1": 1377, "symmetry": "Ag", "relative_intensity": null, "raman_active": true, "kinetic_energy": "H 93%", "motion": "bends C₂H₁₀N₂ groups"}, {"frequency_cm-1": 1380, "symmetry": "Au (∥ b)", "relative_intensity": 0, "raman_active": false, "kinetic_energy": "H 80%", "motion": "bends C₂H₁₀N₂ groups"}, {"frequency_cm-1": 1380, "symmetry": "Bu (⊥ b)", "relative_intensity": 0, "raman_active": false, "kinetic_energy": "H 80%", "motion": "bends C₂H₁₀N₂ groups"}, {"frequency_cm-1": 1394, "symmetry": "Au (∥ b)", "relative_intensity": 0, "raman_active": false, "kinetic_energy": "H 75%, C 19%", "motion": "bends C₂H₁₀N₂ groups"}, {"frequency_cm-1": 1395, "symmetry": "Bu (⊥ b)", "relative_intensity": 0, "raman_active": false, "kinetic_energy": "H 76%, C 18%", "motion": "bends C₂H₁₀N₂ groups"}, {"frequency_cm-1": 1448, "symmetry": "Bg", "relative_intensity": null, "raman_active": true, "kinetic_energy": "H 66%, C 32%", "motion": "bends C₂H₁₀N₂ groups"}, {"frequency_cm-1": 1456, "symmetry": "Ag", "relative_intensity": null, "raman_active": true, "kinetic_energy": "H 66%, C 32%", "motion": "bends C₂H₁₀N₂ groups"}, {"frequency_cm-1": 1484, "symmetry": "Bg", "relative_intensity": null, "raman_active": true, "kinetic_energy": "H 92%", "motion": "bends C₂H₁₀N₂ groups"}, {"frequency_cm-1": 1494, "symmetry": "Bu (⊥ b)", "relative_intensity": 1, "raman_active": false, "kinetic_energy": "H 93%", "motion": "bends C₂H₁₀N₂ groups"}, {"frequency_cm-1": 1515, "symmetry": "Ag", "relative_intensity": null, "raman_active": true, "kinetic_energy": "H 95%", "motion": "bends C₂H₁₀N₂ groups"}, {"frequency_cm-1": 1522, "symmetry": "Au (∥ b)", "relative_intensity": 0, "raman_active": false, "kinetic_energy": "H 94%", "motion": "bends C₂H₁₀N₂ groups"}, {"frequency_cm-1": 1556, "symmetry": "Bg", "relative_intensity": null, "raman_active": true, "kinetic_energy": "H 87%", "motion": "bends C₂H₁₀N₂ groups"}, {"frequency_cm-1": 1557, "symmetry": "Ag", "relative_intensity": null, "raman_active": true, "kinetic_energy": "H 88%", "motion": "bends C₂H₁₀N₂ groups"}, {"frequency_cm-1": 1565, "symmetry": "Bu (⊥ b)", "relative_intensity": 4, "raman_active": false, "kinetic_energy": "H 87%", "motion": "bends C₂H₁₀N₂ groups"}, {"frequency_cm-1": 1565, "symmetry": "Au (∥ b)", "relative_intensity": 12, "raman_active": false, "kinetic_energy": "H 88%", "motion": "bends C₂H₁₀N₂ groups"}, {"frequency_cm-1": 1649, "symmetry": "Bu (⊥ b)", "relative_intensity": 5, "raman_active": false, "kinetic_energy": "H 97%", "motion": "bends C₂H₁₀N₂ groups"}, {"frequency_cm-1": 1650, "symmetry": "Au (∥ b)", "relative_intensity": 0, "raman_active": false, "kinetic_energy": "H 98%", "motion": "bends C₂H₁₀N₂ groups"}, {"frequency_cm-1": 1655, "symmetry": "Bg", "relative_intensity": null, "raman_active": true, "kinetic_energy": "H 97%", "motion": "bends C₂H₁₀N₂ groups"}, {"frequency_cm-1": 1657, "symmetry": "Bu (⊥ b)", "relative_intensity": 6, "raman_active": false, "kinetic_energy": "H 98%", "motion": "bends C₂H₁₀N₂ groups"}, {"frequency_cm-1": 1661, "symmetry": "Ag", "relative_intensity": null, "raman_active": true, "kinetic_energy": "H 98%", "motion": "bends C₂H₁₀N₂ groups"}, {"frequency_cm-1": 1666, "symmetry": "Au (∥ b)", "relative_intensity": 4, "raman_active": false, "kinetic_energy": "H 97%", "motion": "bends C₂H₁₀N₂ groups"}, {"frequency_cm-1": 1695, "symmetry": "Bg", "relative_intensity": null, "raman_active": true, "kinetic_energy": "H 97%", "motion": "bends C₂H₁₀N₂ groups"}, {"frequency_cm-1": 1700, "symmetry": "Ag", "relative_intensity": null, "raman_active": true, "kinetic_energy": "H 97%", "motion": "bends C₂H₁₀N₂ groups"}, {"frequency_cm-1": 3054, "symmetry": "Bg", "relative_intensity": null, "raman_active": true, "kinetic_energy": "H 95%", "motion": "stretches C–H symmetrically"}, {"frequency_cm-1": 3064, "symmetry": "Ag", "relative_intensity": null, "raman_active": true, "kinetic_energy": "H 95%", "motion": "stretches C–H symmetrically"}, {"frequency_cm-1": 3068, "symmetry": "Bu (⊥ b)", "relative_intensity": 2, "raman_active": false, "kinetic_energy": "H 95%", "motion": "stretches C–H symmetrically"}, {"frequency_cm-1": 3078, "symmetry": "Au (∥ b)", "relative_intensity": 2, "raman_active": false, "kinetic_energy": "H 95%", "motion": "stretches C–H symmetrically"}, {"frequency_cm-1": 3110, "symmetry": "Bg", "relative_intensity": null, "raman_active": true, "kinetic_energy": "H 92%", "motion": "stretches N–H"}, {"frequency_cm-1": 3110, "symmetry": "Ag", "relative_intensity": null, "raman_active": true, "kinetic_energy": "H 92%", "motion": "stretches N–H"}, {"frequency_cm-1": 3114, "symmetry": "Bu (⊥ b)", "relative_intensity": 81, "raman_active": false, "kinetic_energy": "H 94%", "motion": "stretches N–H"}, {"frequency_cm-1": 3114, "symmetry": "Au (∥ b)", "relative_intensity": 36, "raman_active": false, "kinetic_energy": "H 94%", "motion": "stretches N–H"}, {"frequency_cm-1": 3125, "symmetry": "Ag", "relative_intensity": null, "raman_active": true, "kinetic_energy": "H 90%", "motion": "stretches C–H antisymmetrically"}, {"frequency_cm-1": 3131, "symmetry": "Bg", "relative_intensity": null, "raman_active": true, "kinetic_energy": "H 90%", "motion": "stretches C–H antisymmetrically"}, {"frequency_cm-1": 3145, "symmetry": "Au (∥ b)", "relative_intensity": 0, "raman_active": false, "kinetic_energy": "H 90%", "motion": "stretches C–H antisymmetrically"}, {"frequency_cm-1": 3150, "symmetry": "Bu (⊥ b)", "relative_intensity": 4, "raman_active": false, "kinetic_energy": "H 90%", "motion": "stretches C–H antisymmetrically"}, {"frequency_cm-1": 3261, "symmetry": "Bu (⊥ b)", "relative_intensity": 100, "raman_active": false, "kinetic_energy": "H 94%", "motion": "stretches N–H"}, {"frequency_cm-1": 3263, "symmetry": "Au (∥ b)", "relative_intensity": 0, "raman_active": false, "kinetic_energy": "H 94%", "motion": "stretches N–H"}, {"frequency_cm-1": 3267, "symmetry": "Bg", "relative_intensity": null, "raman_active": true, "kinetic_energy": "H 95%", "motion": "stretches N–H"}, {"frequency_cm-1": 3271, "symmetry": "Ag", "relative_intensity": null, "raman_active": true, "kinetic_energy": "H 95%", "motion": "stretches N–H"}, {"frequency_cm-1": 3289, "symmetry": "Ag", "relative_intensity": null, "raman_active": true, "kinetic_energy": "H 92%", "motion": "stretches N–H antisymmetrically"}, {"frequency_cm-1": 3291, "symmetry": "Bg", "relative_intensity": null, "raman_active": true, "kinetic_energy": "H 92%", "motion": "stretches N–H antisymmetrically"}, {"frequency_cm-1": 3291, "symmetry": "Bu (⊥ b)", "relative_intensity": 50, "raman_active": false, "kinetic_energy": "H 92%", "motion": "stretches N–H antisymmetrically"}, {"frequency_cm-1": 3302, "symmetry": "Au (∥ b)", "relative_intensity": 37, "raman_active": false, "kinetic_energy": "H 92%", "motion": "stretches N–H antisymmetrically"}]}, "structure": {"cell": {"a": 15.838, "b": 6.964, "c": 8.74, "beta": 89.89}, "sites": [["N", "8f", 0.0444, 0.2482, 0.4868], ["H", "8f", -0.0011, 0.31, 0.4167], ["H", "8f", 0.0438, 0.1119, 0.8725], ["H", "8f", 0.0617, 0.0158, 0.634], ["H", "8f", 0.0614, 0.3489, 0.5672], ["H", "8f", 0.0972, 0.2177, 0.4223], ["Np", "8f", 0.2197, 0.4157, 0.1674], ["C", "8f", 0.0118, 0.0721, 0.561], ["F", "8f", 0.08, 0.4259, 0.1691], ["F", "8f", 0.1689, 0.1168, 0.2893], ["F", "8f", 0.1757, 0.1787, 0.9977], ["F", "8f", 0.18, 0.2717, 0.7047], ["F", "8f", 0.1976, 0.4515, 0.4279]], "relaxed_in": "r²SCAN+rVV10", "starting_structure": "a measured one from the Crystallography Open Database"}, "ground_state": {"method": "r²SCAN+rVV10", "program": "dft", "energy_above_hull_meV_per_atom": 31, "magnetic_order": "ferromagnetic", "kind_of_order_is_decided_in_this_method": false}, "notes_on_the_results": {"notes": ["The second strongest line, at 3114 cm⁻¹, is 81% as strong as the strongest, so a small error could make them change places.", "The Born charges, as means over directions and each element's atoms, are −0.64 for N, 0.36 for H, 5.39 for Np, 0.31 for C and −1.37 for F. A line's dipole needn't follow from the mean Born charges, since their principal values run from −0.01 to 1.27 for H and from −2.89 to −0.56 for F.", "The remaining notes are on the crystal's structure and ground state.", "The magnetic order is undecided, since the lowest states are too close to rank with confidence."]}, "run_times": {"this_property": ["r²SCAN+rVV10 finite-difference Γ-point phonons with their ground state, 2 runs (52 atoms, spin-polarised): 3.1 h (50 k-points) and 4.3 h (240 k-points) on 16 vCPUs.", "r²SCAN+rVV10 single point with Berry-phase polarisation, 79 runs (52 atoms, 180 k-points, spin-polarised): 9.4 to 42 min each on 16 vCPUs, summing to 33 h.", "HSE06 single point (52 atoms, 24 k-points, spin-polarised): 26 min on 16 vCPUs (AMD EPYC).", "HSE06 DFPT permittivity and Born charges with their ground state (52 atoms, 24 k-points, spin-polarised): 3.0 h on 32 vCPUs (Intel Xeon).", "Together these used 758 vCPU-hours."]}}